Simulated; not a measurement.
{"formula": "Fe5As", "space_group": "C2/m", "property": "relaxed structure and formation energy", "method": {"name": "r²SCAN", "program": "dft", "known_error": "On magnetic metals in our tests, it missed measured formation enthalpies by 0.08 eV per atom and volumes by 2% on average. Its competing phases and elements may have used any of our builds. Put on one zero, their energies agreed within 0.13 meV per atom in nine of ten, but about one magnetic run in fifty ended in another state."}, "notes": ["A learned potential took the relaxation's first steps, and DFT finished it. No distortion of lower symmetry was looked for, except any that an order of spins or orbitals brings, so the crystal may be unstable against one.", "The hull is built from a list of measured and predicted phases of these elements, in the same method. Most of those were relaxed by a learned potential and then loosely by DFT, which in a few left the potential's cell as it was.", "In our tests the cohesive energies of 22 transition metals missed by 0.4 eV per atom on average, and a compound carries its elements' errors in proportion.", "The states at the Fermi level are averaged over about 0.1 eV.", "A label such as Fe1 counts that element's sites, in the structure's order.", "Our list of phases has no other structure of this formula, so none was compared.", "r²SCAN puts the magnetic metals Cr, Fe and Co too low in energy beside many of their compounds, so one that has been made can seem unstable, most of all where that element is among its competing phases. In our tests, the formation energies of CoSb, Co₂P, Zr₂Co, HfCo₂, FeGe, FeSi and Cr₃Si lay about 0.1 to 0.2 eV per atom above measured ones, but those of Pt's alloys with Cr or Fe (CrPt₃, FePt, FePt₃ and Fe₃Pt) lay about as far below.", "r²SCAN can give a metal moments that are too large, or that the real one lacks, and can choose the wrong order."], "structure": {"cell": {"a": 8.74, "b": 3.092, "c": 5.777, "beta": 108.7}, "sites": [["Fe", "2a", 0, 0, 0], ["Fe", "4i", 0.3338, 0, 0.163], ["Fe", "4i", 0.3272, 0, 0.6706], ["As", "2c", 0, 0, 0.5]], "relaxed_in": "r²SCAN", "before_relaxation": {"source": "a calculated one from the Alexandria database", "space_group": "C2/m", "cell": {"a": 8.878, "b": 3.011, "c": 5.651, "beta": 108.34}, "sites": [["Fe", "2a", 0, 0, 0], ["Fe", "4i", 0.3292, 0, 0.1624], ["Fe", "4i", 0.3322, 0, 0.6678], ["As", "2c", 0, 0, 0.5]]}}, "values": {"formation_energy_eV_per_atom": 0.0, "energy_above_hull_meV_per_atom": 47, "cohesive_energy_eV_per_atom": 4.37, "band_gap_eV": 0.0, "states_at_fermi_level_per_eV_per_atom": 0.57, "unenhanced_sommerfeld_coefficient_mJ_per_K2_per_mol_of_atoms": 1.33, "density_g_per_cm3": 7.95, "volume_Å3_per_atom": 12.32, "magnetic_order": "ferromagnetic", "kind_of_order_is_decided_in_this_method": true, "net_moment_μB_per_formula_unit": 13.49, "dimensions_of_bonding": 3, "is_polar": false, "nearest_neighbours_Å": {"Fe–Fe": 2.48, "Fe–As": 2.54}, "neighbours": {"Fe1": "10 Fe (4 at 2.50, 4 at 2.54 and 2 at 2.76 Å) and 2 As at 2.89 Å", "Fe2": "10 Fe at 2.48 to 2.95 Å and 2 As at 2.54 Å", "Fe3": "9 Fe at 2.48 to 2.95 Å and 3 As (2 at 2.57 and 1 at 2.71 Å)", "As": "12 Fe at 2.54 to 2.89 Å [distorted AsFe₁₂ cuboctahedron]"}, "lowest_mixture_of_other_formulas": [{"formula": "Fe14As", "space_group": "P-1", "share_of_atoms": 0.769, "formation_energy_eV_per_atom": -0.029, "structure_is_from": "our own calculations"}, {"formula": "FeAs", "space_group": "Pnma", "share_of_atoms": 0.231, "formation_energy_eV_per_atom": -0.105, "structure_is_from": "the Materials Project"}], "energy_above_that_mixture_meV_per_atom": 47}, "notes_on_the_results": {"notes": ["Through its 2 As, Fe1 shares corners with 22 Fe (Fe–As–Fe 54 to 180°). Through its 2 As, Fe2 shares edges with 3 Fe, and corners with 16 Fe (Fe–As–Fe 54 to 180°). Through its 3 As, Fe3 shares edges with 5 Fe, and corners with 23 Fe (Fe–As–Fe 55 to 180°).", "The formation energy is relative to ferromagnetic bcc Fe and black As (not its usual form)."]}, "run_times": {"relaxation_and_ground_state": ["The learned potential PET-OMat, first guess at the structure, which DFT may not use (6 atoms): 8 s on 4 vCPUs (AMD EPYC).", "r²SCAN single point, 11 runs: from 11 s (6 atoms, 120 k-points, spin-polarised) to 40 s (6 atoms, 480 k-points, spin-polarised, light settings) on 4 vCPUs (Intel Xeon), summing to 4.0 min.", "r²SCAN single point, 24 runs (spin-polarised): from 5 s (12 atoms, 242 k-points, light settings) to 53 s (12 atoms, 735 k-points) on 16 vCPUs, summing to 4.7 min.", "r²SCAN relaxation, 5 runs (spin-polarised): from 12 s (12 atoms, 280 k-points, 2 steps) to 64 s (12 atoms, 288 k-points, 9 steps) on 16 vCPUs, summing to 2.6 min.", "r²SCAN single point with band energies, 2 runs (6 atoms, 1,280 k-points, spin-polarised): 14 s (bands at 434 k-points) and 30 s (bands at 435 k-points) on 16 vCPUs.", "Together these used 2.4 vCPU-hours."]}}